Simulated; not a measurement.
{"formula": "C7H6N4S", "space_group": "P-1", "property": "lattice thermal conductivity", "of": {"temperature_K": 600}, "method": {"name": "the phonons' Boltzmann equation with three-phonon, four-phonon and isotope scattering, and wave-like tunnelling between branches, on forces from r²SCAN+rVV10", "program": "The DFT code, phono3py 4.13 and FourPhonon 1.3, with our own scripts for the force constants", "known_error": "In our tests near 300 K, some in PBEsol, crystals that were too anharmonic for this method or had imaginary modes came out at 0.3 to 4 times the measured value."}, "notes": ["An element's sites are numbered in the order in which the structure lists them.", "Wavevectors q are in the reciprocal axes of the conventional cell.", "The remaining notes are on the crystal's structure and ground state.", "In a crystal of molecules, the gap in r²SCAN+rVV10 was typically 35 to 45% narrower than by G₀W₀ in our tests."], "caution": "Some of these results are doubtful; see the notes after them.", "values": {"conductivity_W_per_m_K": null}, "structure": {"cell": {"a": 3.784, "b": 8.569, "c": 11.742, "alpha": 86.89, "beta": 89.66, "gamma": 83.25}, "sites": [["C", "2i", 0.0303, 0.249, 0.2408], ["C", "2i", 0.06, 0.6794, 0.6548], ["C", "2i", 0.0564, 0.0316, 0.8261], ["C", "2i", 0.0744, 0.9047, 0.7444], ["C", "2i", 0.1766, 0.3571, 0.1673], ["C", "2i", 0.3184, 0.3351, 0.0583], ["C", "2i", 0.3461, 0.7699, 0.472], ["H", "2i", 0.2175, 0.9245, 0.1527], ["H", "2i", 0.129, 0.7753, 0.4106], ["H", "2i", 0.186, 0.1303, 0.7905], ["H", "2i", 0.1898, 0.9892, 0.9062], ["H", "2i", 0.5013, 0.867, 0.452], ["H", "2i", 0.4867, 0.3425, 0.5318], ["N", "2i", 0.003, 0.4677, 0.357], ["N", "2i", 0.2064, 0.7864, 0.5861], ["N", "2i", 0.2135, 0.9222, 0.6412], ["N", "2i", 0.4435, 0.3145, 0.9692], ["S", "2i", 0.1757, 0.5296, 0.2375]], "relaxed_in": "r²SCAN+rVV10", "starting_structure": "a measured one from the Crystallography Open Database"}, "ground_state": {"method": "r²SCAN+rVV10", "program": "dft", "energy_above_hull_meV_per_atom": 306, "magnetic_order": "none"}, "notes_on_the_results": {"notes": ["The conductivity isn't settled, since the calculation gives its phonons a mean width of 53.2% of their frequencies, counting none as over 100%, which is too wide for the method, whose limit is 8%. That width may be the method's error, since the crystal has stiff bonds, with phonons up to 3135 cm⁻¹, and where such bonds swing, as in a molecular ion, this method can overstate four-phonon scattering. Without four-phonon scattering, whose calculated rates are unsure once they are so high, the mean width would be 4.7%. The fitted force constants give no imaginary phonon.", "Much of the heat would pass by tunnelling between modes, which this method overestimates in a crystal of weakly bound layers, chains or molecules. The solution itself came to 3.63 W/(m K), as a mean over directions. That and the figures below may be far off, and count as no values. In our tests, crystals that were too anharmonic mostly came out at 0.4 to 0.9 times their measured conductivities, but CuI at 4 times. The force constants were fitted to the forces in 142 randomly displaced supercells, with Born charges found by perturbation theory with r²SCAN.", "By direction, the solution came to 3.40 W/(m K) along a, 3.41 along b and 4.07 along c, and its principal values are 3.09, 3.28 and 4.53. The lowest lies 28° from b. The lowest isn't settled, since much of it is tunnelling between modes, which this method overestimates across weakly bound layers or chains. The middle principal value, 3.28, may be too high, since 98% of it is tunnelling between modes, which this method overestimates across weakly bound chains or molecules.", "The heat capacity is 2.55 MJ/(m³ K). In displacements as large as classical thermal motion's, the cubic forces are 18% of the harmonic ones. The strongest bonds set that figure, which says little of a loosely held atom. Over all the modes, most of which carry little heat, the phonons' widths are on average 53.2% of their frequencies, and would be 4.7% without four-phonon scattering. Four-phonon collisions make 65% of the scattering of those that carry the heat.", "Half of the heat is carried by phonons below 31 cm⁻¹, and nine tenths below 81, in a spectrum that reaches 3135 and whose widest gap runs from 2267 to 3023. Half is carried by free paths of over 0.94 nm, in modes that hold 0.38% of the heat capacity. Half is carried by phonons that are faster than 2.0 km/s, and half by those that live longer than 0.53 ps. These medians follow whichever modes still carry the heat, so more scattering can raise them.", "By frequency, 27% of the heat is carried below 20 cm⁻¹, and from there, in steps of 10 cm⁻¹, the shares are 19, 21, 8, 7, 4, 4, 3 and 3%, with 4% above 100. By branch, counted from the lowest at each wavevector, the first 6 carry 29, 27, 16, 4, 7 and 2%, and the other 102 together 14%.", "These are the 8 modes with the largest shares of the heat on this mesh of 135 wavevectors, each with its number of equivalent wavevectors, its frequency, speed and lifetime, and their joint share: branch 2 at q = (0, 1/5, 0), ×2, 18 cm⁻¹, 2.3 km/s, 3.5 ps, 10.0%; branch 1 at q = (0, 1/5, 0), ×2, 12 cm⁻¹, 2.1 km/s, 3.3 ps, 7.8%; branch 3 at q = (1/9, 0, 0), ×2, 32 cm⁻¹, 3.0 km/s, 1.1 ps, 7.0%; branch 1 at q = (1/9, 0, 0), ×2, 14 cm⁻¹, 1.8 km/s, 2.4 ps, 5.3%; branch 3 at q = (0, 1/5, 0), ×2, 28 cm⁻¹, 3.1 km/s, 0.59 ps, 3.0%; branch 2 at q = (1/9, −1/5, 1/3), ×2, 33 cm⁻¹, 2.8 km/s, 0.77 ps, 2.8%; branch 1 at q = (0, 0, 1/3), ×2, 18 cm⁻¹, 2.5 km/s, 0.52 ps, 2.5%; branch 2 at q = (0, 1/5, 1/3), ×2, 25 cm⁻¹, 2.0 km/s, 0.95 ps, 2.3%. The modes nearest Γ also stand for the longer waves that the mesh misses, so their shares, and those of the lowest frequencies, depend on the mesh. The four-phonon rates are sampled at random, so the lifetime and share of a mode that is scattered mostly that way can be far off.", "It would be 7% higher without four-phonon scattering, the same with one isotope of each element, and the same by relaxation times, which treat every collision as resisting the flow. Tunnelling between modes gives 99% of it, or 3.6 W/(m K), which is left out of the shares of the heat above. In grains of 100 nm, whose walls scatter every phonon, it is 3.63 W/(m K), or 100% as much. That includes 3.6 W/(m K) of tunnelling, which was calculated again with the walls' scattering added to the modes' widths. Of the heat in those grains, tunnelling aside, half is carried below 31 cm⁻¹ and nine tenths below 82, and the lowest three branches carry 72%. Tunnelling isn't calculated again for the mean values without four-phonon scattering and with one isotope of each element, but is held at 3.6 W/(m K).", "By the fitted force constants, the lowest optical mode at Γ is 51 cm⁻¹, moving the atoms mostly along a, with 58% of its kinetic energy on C (16% on C3 and 11% on C4), 24% on N and 14% on S; and the lowest mode of the waves that double the cell, at q = (0, 0, 1/2), is 28 cm⁻¹, with 48% of its kinetic energy on C, 31% on N and 17% on S. Under 40 cm⁻¹ the fit can be off by tens of cm⁻¹, and can hide a weak instability. A mode can be low because its atoms are heavy, so these shares needn't show which atom is held most loosely.", "At 600 K its phonons are strongly damped. Heat then also shifts their frequencies, which is left out, and can change the value by a third or more. The widths and the four-phonon share may be too high, and the conductivity too low, since the crystal has stiff bonds, with phonons up to 3135 cm⁻¹, and where such bonds swing, as in a molecular ion, this method can overstate four-phonon scattering. Hydrogen's zero-point motion is large, and its effect on the force constants is left out. In our test, r²SCAN gave LiH 1.5 times its measured conductivity, and NaH 3 times a pressed pellet's.", "In its harmonic spectrum, by frozen waves, a mode at Γ or on the zone's boundary is too soft, beside the calculation's noise, to be sure of its frequency or that it's real.", "The remaining notes are on the crystal's structure and ground state.", "Its volume ends 6% smaller and its cell's c ends 6% shorter than in the measured structure from which it began. The calculation leaves out thermal and zero-point expansion."]}, "run_times": {"this_property": ["Drawing of randomly displaced supercells: 8 s on 4 vCPUs (AMD EPYC).", "r²SCAN+rVV10 single point, 146 runs: from 3 s (108 atoms, 4 k-points) to 25 s (180 atoms, 2 k-points) on 16 vCPUs, summing to 26 min.", "r²SCAN DFPT permittivity and Born charges with their ground state (36 atoms, 48 k-points, further k-points of its own for the field's response): 26 s on 16 vCPUs (Intel Xeon).", "phono3py and FourPhonon, phonon Boltzmann transport with three-phonon scattering and randomly sampled four-phonon processes, after a fit of force constants to given forces (36 atoms, 135 three-phonon q-points): 36 min on 32 vCPUs (Intel Xeon).", "Together these used 26 vCPU-hours."]}}